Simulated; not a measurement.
{"formula": "AgPSe3F6", "space_group": "C2/m", "property": "dielectric response", "method": {"name": "r²SCAN perturbation theory for the field, and r²SCAN+rVV10 finite displacements for the vibrations, at 0 K", "program": "dft", "known_error": "In our tests against measurements, in r²SCAN, electronic permittivities under 5, in transition metals' compounds, were typically 10% off (4 crystals), and static ones under 20 were 4% off (85, mostly measured at room temperature)."}, "notes": ["The indices and the reflectance, at normal incidence, hold well below the gap and above the vibrations, and the polarisability is by Clausius and Mossotti's relation. A single permittivity is a mean over directions, and the single index and the reflectance follow from the mean electronic permittivity. The principal indices are listed lowest first, and the birefringence is their spread.", "Tensors have x along a and y in the plane of a and b, and a Born tensor is that of the atom at its site's listed position, with a row for each direction of the field. An element's sites are numbered in the structure's order.", "The listed frequencies are harmonic, at Γ and transverse, with each degenerate set given once. Stability away from Γ wasn't calculated.", "The remaining notes are on the crystal's structure and ground state.", "r²SCAN+rVV10 puts Cu's and Ag's filled d levels too high, so such a compound's gap is typically 1 to 2 eV too narrow, and can close."], "values": {"static_permittivity": 7.27, "electronic_permittivity": 3.55, "ionic_permittivity": 3.73, "refractive_index": 1.88, "principal_refractive_indices": [1.773, 1.876, 1.994], "birefringence": 0.22, "reflectance_below_the_gap": 0.094, "electronic_polarisability_Å3_per_formula_unit": 19.5, "static_permittivity_tensor": [[8.44, 0, -0.08], [0, 6.92, 0], [-0.08, 0, 6.45]], "electronic_permittivity_tensor": [[3.96, 0, -0.08], [0, 3.14, 0], [-0.08, 0, 3.53]], "born_charges_e": [{"site": "Ag1", "mean": 1.0, "tensor": [[0.61, 0, -0.09], [0, 0.5, 0], [0.08, 0, 1.89]]}, {"site": "Ag2", "mean": 1.13, "tensor": [[0.94, 0, 0.28], [0, 1.2, 0], [0.17, 0, 1.24]]}, {"site": "P", "mean": 4.73, "tensor": [[4.59, 0, 0.23], [0, 5.21, 0], [-0.18, 0, 4.39]]}, {"site": "Se1", "mean": 0.34, "tensor": [[0.41, 0, -0.1], [0, 0.38, 0], [0.32, 0, 0.22]]}, {"site": "Se2", "mean": 0.26, "tensor": [[0.3, -0.24, 0.04], [-0.01, 0.45, -0.13], [-0.15, -0.2, 0.04]]}, {"site": "F1", "mean": -1.1, "tensor": [[-0.97, -0.16, -0.45], [-0.12, -1.08, -0.15], [-0.34, -0.07, -1.25]]}, {"site": "F2", "mean": -1.04, "tensor": [[-0.86, 0.12, 0.06], [0.3, -1.41, -0.26], [0.12, -0.18, -0.86]]}, {"site": "F3", "mean": -1.19, "tensor": [[-1.36, -0.52, 0.24], [-0.41, -1.19, 0.3], [0.24, 0.28, -1.02]]}], "infrared_active_frequencies_cm-1": [29, 35, 41, 44, 55, 65, 72, 76, 88, 88, 106, 115, 119, 141, 198, 213, 255, 269, 300, 308, 310, 458, 464, 467, 540, 543, 545, 547, 552, 717, 803, 806, 808], "permittivity_that_each_adds": [0.25, 0.79, 0.07, 0.14, 0.25, 0.19, 0.38, 0.02, 0.62, 0.38, 0.01, 0.0, 0.03, 0.02, 0.01, 0.0, 0.0, 0.0, 0.0, 0.0, 0.0, 0.0, 0.0, 0.0, 0.04, 0.03, 0.04, 0.01, 0.01, 0.02, 0.13, 0.15, 0.13], "other_optical_frequencies_cm-1": [33, 45, 60, 64, 73, 78, 83, 89, 98, 114, 132, 180, 246, 255, 273, 298, 312, 317, 460, 466, 469, 533, 541, 548, 549, 559, 721, 803, 828, 830], "highest_polar_longitudinal_frequency_cm-1": 868}, "structure": {"cell": {"a": 9.12, "b": 14.972, "c": 5.209, "beta": 92.09}, "sites": [["Ag", "2a", 0, 0, 0], ["Ag", "2d", 0, 0.5, 0.5], ["P", "4g", 0, 0.3265, 0], ["Se", "4i", 0.2245, 0, 0.6209], ["Se", "8j", 0.1118, 0.1215, 0.3958], ["F", "8j", 0.0899, 0.3288, 0.2727], ["F", "8j", 0.1073, 0.2513, 0.8945], ["F", "8j", 0.1088, 0.4046, 0.8962]], "relaxed_in": "r²SCAN+rVV10", "starting_structure": "a guess, made by putting other elements into another crystal's structure, and relaxing or resizing it with learned potentials"}, "ground_state": {"method": "r²SCAN+rVV10", "program": "dft", "energy_above_hull_meV_per_atom": 0, "magnetic_order": "none"}, "notes_on_the_results": {"notes": ["Light that passes straight through the layers has indices of 1.876 and 1.994, which differ by 0.117.", "For a field straight across the layers the static permittivity is 6.92. Of the 3.73 that the ions add to the mean permittivity, 0.79 comes from the vibration at 35 cm⁻¹ (kinetic energy 58% Ag and 31% F), 0.62 from that at 88 cm⁻¹ (54% F, 22% Se, 12% Ag and 11% P) and 0.38 from that at 72 cm⁻¹ (75% F and 10% Ag). The lowest vibration that adds 0.1 or more is at 29 cm⁻¹ (91% Ag), and adds 0.25. The polar vibrations' mean frequency, weighted by what each adds and taken over inverse squares, is 52 cm⁻¹.", "The lowest optical vibration's kinetic energy is 91% Ag, and the highest one's 60% P and 40% F.", "The structure's symmetry forbids piezoelectricity."]}, "run_times": {"this_property": ["r²SCAN+rVV10 finite-difference Γ-point phonons with their ground state (22 atoms, 45 k-points): 4.8 min on 16 vCPUs (Intel Xeon).", "r²SCAN DFPT permittivity and Born charges with their ground state (22 atoms, 45 k-points, further k-points of its own for the field's response): 61 s on 16 vCPUs (AMD EPYC).", "Together these used 93 vCPU-minutes."]}}